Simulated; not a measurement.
{"formula": "MgGe2VO6", "space_group": "P2_1/c", "property": "magnetic ordering temperature, exchange couplings and magnons", "method": {"name": "r²SCAN linear response, with a classical Monte Carlo", "program": "The DFT code and UppASD 6.0.2"}, "notes": ["The spins are turned slightly, with all the electrons free to relax, and the energy is mapped on E = −Σ J e·e over pairs of unit vectors, so a positive J favours parallel spins.", "The magnons are from linear spin-wave theory without anisotropy.", "The response leaves out the U with which the crystal was relaxed.", "The Curie–Weiss temperature is much rougher than an ordering temperature, and can have the wrong sign where couplings compete.", "A coupling's neighbours are the number of such pairs that an atom of its first site has, on average.", "With the same couplings, quantum spins S would have mean-field and Curie–Weiss temperatures (S + 1)/S times as large as these classical ones.", "The remaining notes are on the crystal's structure and ground state.", "In our tests on oxides, the gap in r²SCAN with a U missed measured ones by 0.5 eV on average, and was about as often too wide as too narrow.", "r²SCAN+U can choose the wrong magnetic order, or give one to a crystal that really has none."], "caution": "Some of these results are doubtful; see the notes after them.", "values": {"neel_temperature_K": 57, "mean_field_temperature_K": 324, "curie_weiss_temperature_K": -329, "model_keeps_the_order": true, "magnon_bandwidth_meV": 57, "fastest_magnon_speed_km_per_s": 23, "slowest_magnon_speed_km_per_s": 5.3, "mean_spins_with_what_they_induce_μB": {"V": 2.92}, "chief_couplings": [{"pair": "V–V", "distance_Å": 3.12, "neighbours": 2, "spins": "opposed", "J_meV": -41.7}, {"pair": "V–V", "distance_Å": 5.36, "neighbours": 2, "spins": "parallel", "J_meV": -0.6}, {"pair": "V–V", "distance_Å": 5.71, "neighbours": 1, "spins": "opposed", "J_meV": -0.5}, {"pair": "V–V", "distance_Å": 5.78, "neighbours": 1, "spins": "opposed", "J_meV": -0.6}]}, "structure": {"cell": {"a": 9.835, "b": 9.068, "c": 5.356, "beta": 104.25}, "sites": [["Mg", "4e", 0.2418, 0.0125, 0.4472], ["Ge", "4e", 0.059, 0.1602, 0.8342], ["Ge", "4e", 0.4567, 0.1558, 0.2561], ["V", "4e", 0.246, 0.6617, 0.4561], ["O", "4e", 0.1123, 0.1788, 0.1811], ["O", "4e", 0.1243, 0.6571, 0.7419], ["O", "4e", 0.1407, 0.0149, 0.729], ["O", "4e", 0.3611, 0.6548, 0.17], ["O", "4e", 0.3704, 0.5094, 0.6996], ["O", "4e", 0.3876, 0.2063, 0.5247]], "relaxed_in": "r²SCAN+U (U = 1 eV on V)", "starting_structure": "a calculated one from the Materials Project"}, "ground_state": {"method": "r²SCAN+U", "program": "dft", "energy_above_hull_meV_per_atom": 53, "magnetic_order": "antiferromagnetic"}, "notes_on_the_results": {"notes": ["In this calculation it is an insulator, with a gap of 0.17 eV. That is judged on a k-mesh, between whose points so narrow a gap may close.", "All of one atom's couplings add up to: V +83.7 meV. In such a sum each counts as positive where it favours this order. The model fades them out between 7 and 14 Å, and each sum is of the faded ones, though the chief couplings are given whole. In the model, parallel spins lie 84 meV per spin above this order, with the structure held.", "In the model this order is stable against every small turn, so no spiral, canting or other order lies lower.", "In one direction its order has next to no stiffness, since its layers or chains are hardly coupled or since couplings cancel, and a lone layer or chain of such spins never quite orders. So the Monte Carlo's figure is only an estimate: the temperature at which the order spreads across the finite sample that was simulated, or across one of its layers. Whether and where the real crystal orders would depend on its anisotropy and on quantum fluctuations, which are left out.", "The response is on a k-mesh of 72 points, with a smearing of 0.05 eV. The DFT code warned that this smearing is too wide for a gap on that mesh, so the couplings may be far from those at 0 K.", "The remaining notes are on the crystal's structure and ground state.", "Another structure of this formula, one from the Materials Project in space group C2/c, lies 12 meV per atom below the crystal."]}, "run_times": {"this_property": ["r²SCAN single point (40 atoms, 45 k-points, spin-polarised, light settings): 33 s on 16 vCPUs (Intel Xeon).", "r²SCAN single point with exchange couplings (40 atoms, 72 k-points, spin-polarised): 6.7 min on 16 vCPUs (Intel Xeon).", "UppASD, classical Heisenberg Monte Carlo temperature scan with the model's ground state and spin waves (4 spins and 186 couplings per cell, supercells of some thousands of spins): 2.3 min on 2 vCPUs (AMD EPYC).", "Together these used 2.0 vCPU-hours."]}}